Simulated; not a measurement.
{"formula": "CaY4In5", "space_group": "P4/mmm", "property": "relaxed structure and formation energy", "method": {"name": "r²SCAN", "program": "dft", "known_error": "On alloys and other crystals with few anions or none in our tests, it missed measured formation enthalpies by 0.05 eV per atom and volumes by 1.5% on average. Its competing phases and elements may have used any of our builds. Put on one zero, their energies agreed within 0.13 meV per atom in nine of ten, but about one magnetic run in fifty ended in another state."}, "notes": ["DFT took every step of the relaxation. No distortion of lower symmetry was looked for, except any that an order of spins or orbitals brings, so the crystal may be unstable against one.", "The hull is built from a list of measured and predicted phases of these elements, in the same method. Most of those were relaxed by a learned potential and then loosely by DFT, which in a few left the potential's cell as it was.", "In our tests the cohesive energies of 22 transition metals missed by 0.4 eV per atom on average, and a compound carries its elements' errors in proportion.", "The states at the Fermi level are averaged over about 0.1 eV.", "A label such as Y1 counts that element's sites, in the structure's order.", "The formation energy is relative to fcc Ca, hcp Y (ferromagnetic in r²SCAN, unlike the real metal; the moments lower that metal by about 40 meV per Y atom) and tetragonal In.", "Our list of phases has no other structure of this formula, so none was compared."], "structure": {"cell": {"a": 3.772, "c": 18.861}, "sites": [["Ca", "1a", 0, 0, 0], ["Y", "2g", 0, 0, 0.2019], ["Y", "2g", 0, 0, 0.401], ["In", "1d", 0.5, 0.5, 0.5], ["In", "2h", 0.5, 0.5, 0.1043], ["In", "2h", 0.5, 0.5, 0.3026]], "relaxed_in": "r²SCAN", "before_relaxation": {"source": "a calculated one from the Alexandria database", "space_group": "P4/mmm", "cell": {"a": 3.765, "c": 19.118}, "sites": [["Ca", "1a", 0, 0, 0], ["Y", "2g", 0, 0, 0.2024], ["Y", "2g", 0, 0, 0.4015], ["In", "1d", 0.5, 0.5, 0.5], ["In", "2h", 0.5, 0.5, 0.1039], ["In", "2h", 0.5, 0.5, 0.3025]]}}, "values": {"formation_energy_eV_per_atom": -0.596, "energy_above_hull_meV_per_atom": 17, "cohesive_energy_eV_per_atom": 3.65, "band_gap_eV": 0.0, "states_at_fermi_level_per_eV_per_atom": 0.55, "unenhanced_sommerfeld_coefficient_mJ_per_K2_per_mol_of_atoms": 1.3, "density_g_per_cm3": 6.0, "volume_Å3_per_atom": 26.83, "magnetic_order": "none", "dimensions_of_bonding": 3, "is_polar": false, "nearest_neighbours_Å": {"Y–In": 3.24, "Ca–In": 3.31}, "neighbours": {"Ca": "8 In at 3.31 Å, 4 Ca at 3.77 Å and 2 Y at 3.81 Å", "Y1": "8 In (4 at 3.24 and 4 at 3.27 Å), 5 Y (1 at 3.76 and 4 at 3.77 Å) and 1 Ca at 3.81 Å", "Y2": "8 In (4 at 3.25 and 4 at 3.26 Å) and 6 Y (1 at 3.73, 1 at 3.76 and 4 at 3.77 Å)", "In1": "8 Y at 3.26 Å and 6 In (2 at 3.72 and 4 at 3.77 Å)", "In2": "4 Y at 3.24 Å and 4 Ca at 3.31 Å", "In3": "8 Y (4 at 3.25 and 4 at 3.27 Å) and 6 In (1 at 3.72, 1 at 3.74 and 4 at 3.77 Å)"}, "lowest_mixture_of_other_formulas": [{"formula": "YIn", "space_group": "Cmcm", "share_of_atoms": 0.8, "formation_energy_eV_per_atom": -0.621, "structure_is_by_analogy": true}, {"formula": "CaIn", "space_group": "I4/mmm", "share_of_atoms": 0.2, "formation_energy_eV_per_atom": -0.586, "structure_is_from": "the Materials Project"}], "energy_above_that_mixture_meV_per_atom": 17, "lower_form_from_a_second_start": {"space_group": "P4/mmm", "cell": {"a": 3.467, "c": 22.149}, "sites": [["Ca", "1a", 0, 0, 0], ["Y", "2g", 0, 0, 0.2029], ["Y", "2g", 0, 0, 0.4011], ["In", "1d", 0.5, 0.5, 0.5], ["In", "2h", 0.5, 0.5, 0.1034], ["In", "2h", 0.5, 0.5, 0.3019]]}}, "notes_on_the_results": {"notes": ["Started from a learned potential's guess instead, DFT relaxes the crystal into another form, with space group P4/mmm and 26.63 Å³ per atom, which is 5 meV per atom lower. That form is antiferromagnetic, with moments of up to 0.19 μB within atomic spheres.", "Neighbours in that form: Ca has 8 In at 3.36 Å and 4 Ca at 3.47 Å [cuboctahedron]. Y1 has 8 In (4 at 3.29 and 4 at 3.30 Å) and 4 Y at 3.47 Å [cuboctahedron]. Y2 has 8 In at 3.29 Å and 4 Y at 3.47 Å [cuboctahedron]. In1 has 8 Y at 3.29 Å and 4 In at 3.47 Å [cuboctahedron]. In2 has 4 Y at 3.30 Å, 4 Ca at 3.36 Å and 4 In at 3.47 Å [cuboctahedron]. In3 has 8 Y at 3.29 Å and 4 In at 3.47 Å [cuboctahedron].", "The other values and the later notes are of the crystal, and not of that form.", "The YIn in the mixture lies 17 meV per atom below a measured form, which is in space group Pm-3m (COD 1539397).", "The relaxed crystal is itself among the listed phases, one from Alexandria.", "No lower state came from starting with parallel or opposed spins."]}, "run_times": {"relaxation_and_ground_state": ["The learned potential PET-MAD, first guess at the structure, which DFT may not use (10 atoms): 16 s on 4 vCPUs (AMD EPYC).", "r²SCAN single point, 22 runs (10 atoms): from 8 s (128 k-points, light settings) to 38 s (288 k-points, spin-polarised, light settings) on 4 vCPUs (AMD EPYC), summing to 8.5 min.", "r²SCAN single point, 27 runs (spin-polarised): from 8 s (20 atoms, 64 k-points, light settings) to 57 s (40 atoms, 72 k-points, light settings) on 16 vCPUs (AMD EPYC), summing to 6.2 min.", "r²SCAN relaxation, 6 runs: from 10 s (10 atoms, 144 k-points, 4 steps) to 39 s (10 atoms, 392 k-points, spin-polarised, 5 steps) on 16 vCPUs (AMD EPYC), summing to 2.5 min.", "r²SCAN relaxation (10 atoms, 50 k-points, 3 steps): 12 s on 4 vCPUs (AMD EPYC).", "r²SCAN single point with band energies (10 atoms, 256 k-points, bands at 111 k-points): 10 s on 16 vCPUs (AMD EPYC).", "Together these used 3.0 vCPU-hours."]}}